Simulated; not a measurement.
{"formula": "CuBr", "space_group": "F-43m", "property": "the electronic and static permittivities, Born charges and optical vibrations at Γ", "method": {"name": "the dielectric response, starting from the crystal as relaxed in revPBE+D3", "program": "our DFT code", "run_in": "revPBE+D3", "as_run": ["Our DFT code calculated the response to a field and the vibrations at Γ by perturbation theory in revPBE+D3, for the relaxed crystal. The k-mesh may be coarse for the vibrations. It wasn't refined further, since a small error in their forces would change the static permittivity by under 4%."], "by_quantity": ["birefringence: revPBE+D3, of the electrons alone, at long wavelengths; in size", "refractive index: revPBE+D3, of the electrons alone, at long wavelengths"], "in_general": "Perturbation theory gives the electronic permittivity and, except in most magnets, the Born charges. Where it can't take the ground state's functional, another stands in. Harmonic vibrations give the ions' part. Against measurements, r²SCAN's electronic permittivity was typically 5% off (HSE06's 2%), at worst 31% high or 66% low, and the top frequency 3%. Across 120 crystals, r²SCAN's static permittivity was typically 4% off below 20, and 21% above. Our DFT code gives the electrons' response and force constants. A repeat uses VASP. Our own scripts take slopes where runs give only forces or Berry phases, impose symmetry and sum rules, find the modes, and apply Gonze and Lee's formulas.", "caveats": ["In our tests r²SCAN's ε∞ was 7% above measurement in GaAs, but 29% in Cu₂O, whose band edge has d states."]}, "notes": ["Our DFT code calculated the response to a field and the vibrations at Γ by perturbation theory in revPBE+D3, for the relaxed crystal. The k-mesh may be coarse for the vibrations. It wasn't refined further, since a small error in their forces would change the static permittivity by under 4%."], "caution": "Some of these results are doubtful; see the notes after them.", "structure": {"cell": {"a": 5.6}, "sites": [["Cu", "4a", 0, 0, 0], ["Br", "4c", 0.25, 0.25, 0.25]], "relaxed_in": "revPBE+D3", "starting_structure": "a measured one from the Crystallography Open Database"}, "values": {"electronic_permittivity": 5.89, "static_permittivity": 7.7, "refractive_index": 2.426, "birefringence": 0, "lowest_optical_vibration_at_Γ_in_cm⁻¹": 148, "highest_vibration_at_Γ_without_the_longitudinal_shift_in_cm⁻¹": 148, "highest_vibration_at_Γ_with_the_longitudinal_shift_in_cm⁻¹": 169}, "notes_on_the_results": {"notes": ["Electronic permittivity ε∞, with the ions held: 5.89. Well below the gap and above the vibrations, the mean gives a refractive index of 2.426. In revPBE+D3, whose gaps are usually too narrow, the least direct gap is only 0.64 eV, so the index and the figures that follow from it may be too large. In our tests r²SCAN's ε∞ was 7% above measurement in GaAs, but 29% in Cu₂O, whose band edge has d states.", "Born charges in e, as means over directions: Cu +1.12, Br −1.12.", "Static permittivity, with the ions free and the cell held: 7.71. The ions' part comes from the vibration at 148 cm⁻¹, whose kinetic energy is 56% Cu and 44% Br.", "Optical vibrations at Γ, without the longitudinal shift, in cm⁻¹: 148* (×3). Those marked * are infrared-active. With the field that a long polar wave brings, the highest frequency in any direction is 169 cm⁻¹."], "on_the_method": {"caveats": ["In revPBE+D3, whose gaps are usually too narrow, the least direct gap is only 0.64 eV, so the index and the figures that follow from it may be too large."]}}, "run_times": {"this_calculation": ["Our DFT code, revPBE+D3 DFPT Γ-point phonons, permittivity and Born charges with their ground state (2 atoms, 1,024 k-points, 4,056-point k-mesh for the field's response in a reduced basis): 8.6 min on 4 vCPUs (Intel Xeon)."]}}